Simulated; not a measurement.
{"material": "an amorphous solid of 20.0% Na₂O, 80.0% SiO₂ by moles", "nominal_atomic_percent": {"Na": 13.33, "O": 60.0, "Si": 26.67}, "how_its_cells_were_made": "The learned potential PET-MAD-S 1.6 cooled 6 melts of about 100 atoms (starting temperature 3900 to 4400 K) at 85 to 96 K/ps, with its pressure corrected to DFT's, to 45% of their starting temperature, and then to 300 K in a few ps. VASP, in r²SCAN+rVV10 without spin, then relaxed each glass's atoms and volume at 0 K. Springs kept the hot anions from pairing. So fast a quench leaves more disorder than a real glass has, and the composition may really crystallise or unmix.", "cells": 6, "density": {"method": "The volume that VASP's r²SCAN+rVV10 gave after the learned potential's quench.", "known_error": "It was 4% from the measured density (root mean square) in 45 oxide glasses and dense films.", "g_per_cm3": 2.32}, "thermal_conductivity": {"method": "Calculated by the harmonic theory of Allen and Feldman, in r²SCAN+rVV10 without spin, by our plane-wave PAW DFT code. That relaxed each cell's atoms again at its volume, to 0.003 eV/Å, and found its force constants by perturbation theory, at 500 eV and Γ. They were interpolated to 4×4×4 wavevectors, with the long-ranged forces of the Born charges. A mode's diffusivity sums its couplings to the others by the heat flux, and we gave that sum's delta function a Gaussian's standard deviation of 1.3 to 1.4 meV, which is four spacings of the lower half of the modes. The modes have Bose–Einstein statistics, and the structure is frozen at every temperature. Anharmonicity, the long free paths of sound waves, any electrons' heat and a film's interfaces are left out.", "known_error": "It usually reads low, and it failed its check on films. For about 55 bulk oxide glasses at room temperature, it gave a median 0.8 of the measured value, and 0.65 to 1.1 for eight in ten. About a quarter of those were measured as diffusivities, which we multiplied by our own heat capacities. For 19 oxide and nitride films the median was 0.8 too, but that range was 0.5 to 1.6, and it predicted the changes between one laboratory's films no better than assuming none. In–Zn and In–Ga–Zn oxides read 0.45 to 0.75, and no oxide of Hf or Zr could be checked. Other temperatures are nearly unchecked, and the cold values can be much lower still, as Si₃N₄'s was at 100 K.", "numerical_tests": "In tests on three to fourteen oxide cells each, other k-points, a higher cutoff or HSE06 moved the value at 300 K by under 2%. Twice the atoms moved Al₂O₃'s by 2%, and SiO₂'s by −1 ± 8%. VASP's force constants, with our own sum, agreed within 3% in two cells.", "cautions": ["Some of these results are doubtful; see the notes after them."], "at_300_k_w_per_m_k": 0.773, "its_standard_error_over_the_cells": 0.02, "by_cell_at_300_k_w_per_m_k": {"1": 0.867, "2": 0.763, "3": 0.736, "4": 0.753, "5": 0.746, "6": 0.775}, "thermal_diffusivity_at_300_k_mm2_per_s": 0.418, "by_temperature_w_per_m_k": {"100 K": 0.416, "150 K": 0.56, "200 K": 0.655, "250 K": 0.723, "300 K": 0.773, "400 K": 0.842, "500 K": 0.886, "600 K": 0.915}, "notes_on_the_results": {"cautions": ["In cell 3, some interpolated modes away from Γ are imaginary, and are left out."]}}, "minimum_thermal_conductivity": {"method": "Cahill and Pohl's formula, for comparison, with the speeds of sound from Voigt's averages of VASP's r²SCAN+rVV10 elastic constants. For those a learned potential proposed how the ions follow a strain.", "known_error": "For about 75 oxides and nitrides, the value at 300 K was a median 1.0 times the measured one, and 0.7 to 1.6 for eight in ten. Such cells' Young's moduli average about a fifth under the measured ones, so the speeds are probably a tenth low.", "longitudinal_and_transverse_speeds_km_per_s": [5.04, 3.0], "at_300_k_w_per_m_k": 0.93, "at_high_temperature_w_per_m_k": 1.0}, "thermodynamics": {"method": "Our harmonic sums over the same r²SCAN+rVV10 modes of our DFT code, at constant volume.", "known_error": "They weren't checked against measurements. They leave out anharmonicity, expansion, the glass transition and the configurational entropy.", "heat_capacity_j_per_g_k": {"100 K": 0.332, "150 K": 0.491, "200 K": 0.616, "250 K": 0.717, "300 K": 0.799, "400 K": 0.923, "500 K": 1.01, "600 K": 1.06}, "vibrational_entropy_at_300_k_j_per_k_and_mole_of_atoms": 17.0, "zero_point_energy_mev_per_atom": 92.4}, "vibrations": {"method": "Our sums over the same harmonic r²SCAN+rVV10 modes and Allen–Feldman diffusivities of our DFT code, with the cells pooled. A participation ratio is 1 where all atoms share a mode's energy equally.", "known_error": "They weren't checked against measurements. In four cells of various glasses, VASP's wavenumbers agreed within about 5 cm⁻¹ (root mean square). So small a cell describes the lowest band poorly, and overstates a localised mode's participation ratio.", "columns": ["per cent of the modes", "their mean diffusivity in mm²/s", "per cent of the conductivity at 300 K", "their mean participation ratio at Γ", "per cent of the infrared intensity at Γ, by the Born charges of every cell"], "by_wavenumber_per_cm": {"0 to 100": [8.3, 0.693, 21.1, 0.32, 0.5], "100 to 200": [15.8, 0.535, 30.0, 0.33, 1.8], "200 to 300": [13.7, 0.445, 20.1, 0.39, 2.4], "300 to 400": [12.5, 0.339, 12.5, 0.44, 4.0], "400 to 500": [11.4, 0.291, 8.5, 0.43, 10.8], "500 to 600": [4.5, 0.183, 1.8, 0.34, 2.1], "600 to 700": [4.7, 0.22, 1.8, 0.33, 3.1], "700 to 800": [6.0, 0.218, 1.8, 0.25, 6.0], "800 to 900": [3.8, 0.098, 0.4, 0.17, 4.6], "900 to 1000": [3.9, 0.078, 0.2, 0.1, 18.2], "1000 to 1100": [8.4, 0.177, 0.9, 0.2, 32.3], "1100 to 1200": [6.3, 0.257, 0.8, 0.19, 12.9], "1200 to 1300": [0.8, 0.203, 0.1, 0.05, 1.4]}}, "dielectric_response": {"method": "Perturbation theory in r²SCAN+rVV10 by our DFT code, on a shifted 2×2×2 mesh, with the ions' part from the harmonic modes at Γ. One soft mode can dominate that part in a cell, so these are medians over every cell.", "known_error": "These weren't themselves checked against measurements. In 356 oxide cells both constants were a median 2% above those of a method in VASP, whose static constant erred by about 25% against measured oxides. That one was 1.6 to 1.8 times too high for five of nine films with much La or Zr, and only 0.4 to 0.6 of the four highest measured constants, those of Nb₂O₅, SrTa₂O₆, LaLuO₃ and a bismuth borate.", "electronic_dielectric_constant": 2.18, "static_dielectric_constant": 5.34, "mean_born_charges_e": {"Na": 1.06, "O": -1.58, "Si": 3.03}}, "run_times": ["r²SCAN+rVV10 relaxation, perturbation theory with a field and Allen–Feldman sums in our DFT code, 6 runs (96 to 102 atoms): 403 to 550 s each on 16 vCPUs (AMD EPYC)."]}